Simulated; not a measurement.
{"fragment": "Al(N(CH3)2)2Cp", "formula": "AlC9H17N2", "abbreviations": {"Cp": "cyclopentadienyl, C5H5"}, "face": "θ-CuAl₂(101)", "about": "Part of a network of reactions for the thermal atomic layer deposition of CuAl2 on itself. The slab was cut from the crystal at rev-vdW-DF2's lattice (a = 6.044, c = 4.870 Å), and is 6.3 Å thick, with its lowest 42% of atoms held and Al and Cu outermost. In rev-vdW-DF2 its surface energy is 20% above that of the lowest face that was tried, (001), at chemical potentials midway between those of the film's equilibria with its two neighbouring solids. In rev-vdW-DF2's tests of this slab with Cl, CO and an adatom, a finer k-mesh than the energies' moved an energy of adsorption by up to 0.03 eV (2.5%), a wider cell (where the site was the same) by 0.01 eV (1.1%), and more held layers by 0.11 eV (10.4%), where the percentages are of those energies' mean size. By rev-vdW-DF2's static energies this ending would take up more Al even at the film's Al-poor limit, so a lone fragment here binds to a face that would probably be partly covered. The film is taken to be this form of the crystal, though it may grow in another, or be amorphous.", "method": "Plane-wave PAW DFT. rev-vdW-DF2 made the structures and vibrations, from starts that learned potentials proposed, and r²SCAN+rVV10, optB88-vdW and RPBE are single points on those structures. optB88-vdW is close kin to rev-vdW-DF2, so their agreement shows little, and RPBE has no dispersion, so it binds large fragments too weakly. A star marks what is adsorbed. Each fragment is alone in its cell on a clean face, where a film that grows is crowded and rough. Energies are electronic, with no zero-point energy unless they say so. The slab is Al64Cu32, with its lowest 40 atoms held, in a cell of 1.88 nm² by 25 Å, with a dipole correction. Its k-mesh is 2×2 shifted for structures and 2×2 shifted for energies, which are extrapolated from a Gaussian smearing of 0.2 eV. Each energy had a search for lower electronic states. rev-vdW-DF2's also tested for a magnet, and the other methods have spin only where it found one. Free molecules and solids were relaxed in rev-vdW-DF2 too, in cells and meshes of their own, and each method has one cutoff for them and the slab. Atoms count as bonded within 1.22 times the sum of their covalent radii plus 0.1 Å, and hollows of different stacking aren't told apart. Wavenumbers are with the slab held still, so by the reduced mass the stretch of a bond to one of its atoms is too low, by up to about half where that atom is much the lighter.", "search": "The learned potential PET-MAD relaxed 112 starts, which were made by docking it at random sites. It then tried 96 changes to the lowest. Another learned potential relaxed 144 more starts. DFT relaxed 4 of the proposed structures.", "known_errors": ["Against 9 binding energies of H, O and small molecules on Ru, Rh and Ir, derived from measurements, the mean absolute error was 0.33 eV (29% of the mean size) in rev-vdW-DF2, 0.49 (43%) in r²SCAN+rVV10, 0.33 (29%) in optB88-vdW and 0.29 (25%) in RPBE. In rev-vdW-DF2, all of them were too strong. RPBE's error is mostly that of NH₃ and two alkanes, which it binds too weakly or not at all. In rev-vdW-DF2, 7 differences between them of over 0.2 eV (0.61 on average) were 25% off, and 100% had the right sign. So rev-vdW-DF2 missed our pass mark (0.2 eV and 25%, with differences under 50% off and 85% right in sign). Trends between faces are barely tested. No measured case had a halogen, a precursor or a large ligand, or was on Mo or a compound.", "In all 26 whole reactions that were checked against tabulated enthalpies (of metal halides, carbonyls and RuO₄), all four methods put the way from the gaseous precursor to the film too far uphill, by a mean 1.6 to 1.9 eV a molecule (47% to 57% of the mean size). Their spread doesn't show this error, and how it's shared among the steps is unknown.", "A random 75 early fragments were searched again, about three times as hard and from another seed. In rev-vdW-DF2 that found a state over 0.1 eV lower (3% of a mean formation energy) in 6 of them, by at most 0.8 eV. The larger ones among them had had about 50 to 65 starts on PET-MAD, where later ones have 112."], "adsorption_energy_eV": {"reaction": "Al(N(CH3)2)2Cp(g) → Al(N(CH3)2)2(Cp)*", "rev-vdW-DF2": -2.35, "r²SCAN+rVV10": -2.67, "optB88-vdW": -2.41, "RPBE": -0.45, "range": "2.22 eV, 113% of their mean size (0.32 eV without RPBE)", "signs": "agree"}, "formation_energy_eV": {"reaction": "Al(solid) + 9 CH4(g) + 2 NH3(g) → Al(N(CH3)2)2(Cp)* + 12.5 H2(g)", "rev-vdW-DF2": 6.88, "r²SCAN+rVV10": 7.78, "optB88-vdW": 6.51, "RPBE": 10.51, "range": "4.00 eV, 51% of their mean size (1.27 eV without RPBE)", "signs": "agree"}, "desorption": {"about": "Whole, by detailed balance with an ideal gas, assuming that every collision sticks with no barrier, on 15 sites a nm². It may react sooner. The adsorbate's atoms vibrate harmonically on a rigid slab, with imaginary modes and those under 50 cm⁻¹ raised to that, which understates the entropy of what is loosely bound.", "°C": [200, 300, 400], "rev-vdW-DF2_zero_point_change_on_adsorbing_eV": 0.06, "free_energy_of_adsorption_at_10_Pa_eV": {"rev-vdW-DF2": [-0.68, -0.35, -0.01], "r²SCAN+rVV10": [-1.0, -0.67, -0.34], "optB88-vdW": [-0.74, -0.4, -0.07]}, "log10_rate_constant_per_s": {"rev-vdW-DF2": [-3.5, 0.7, 3.6], "r²SCAN+rVV10": [-6.9, -2.1, 1.2], "optB88-vdW": [-4.1, 0.2, 3.2], "range": [3.4, 2.8, 2.4]}, "unbound_at_this_structure_or_too_weakly_bound_for_a_rate_in": ["RPBE"]}, "in_rev-vdW-DF2": {"bonded": "Al to 1 Al and 1 Cu; N to 1 Al (×2); C to 1 Al", "bonds_to_the_slab_Å": {"Al1–Cu(s)": [2.38], "Al1–Al(s)": [2.84], "N6–Al(s)": [2.06], "N15–Al(s)": [2.04], "C20–Al(s)": [2.43]}, "own_bonds_Å": {"Al1–N6": 2.02, "C2–N6": 1.49, "N6–C7": 1.49, "Al1–N15": 2.02, "C11–N15": 1.49, "N15–C16": 1.48, "C20–C22": 1.45, "C22–C24": 1.38, "Al1–C26": 2.17, "C24–C26": 1.46, "C20–C28": 1.4, "C26–C28": 1.45}, "bader_charge_e": -0.46, "bader_charges_e": {"Al1": 2.07, "C2": 0.27, "N6": -1.48, "C7": 0.28, "C11": 0.27, "N15": -1.49, "C16": 0.3, "C20": -0.29, "C22": -0.07, "C24": -0.05, "C26": -0.47, "C28": -0.07}, "work_function_eV": {"clean": 4.58, "with_it": 3.68}, "d_band_centre_of_the_bonded_atoms_when_clean_eV": -3.3, "largest_move_of_a_slab_atom_Å": 0.96, "wavenumbers_cm-1": "53 66 70 81 101 127 143 155 169 174 192 199 212 219 227 237 239 314 315 320 345 363 375 408 429 494 503 572 601 707 729 760 811 822 858 862 867 885 972 987 999 1008 1035 1059 1067 1074 1081 1087 1100 1130 1138 1187 1193 1230 1306 1365 1379 1384 1396 1403 1410 1413 1424 1430 1435 1440 1453 1456 1463 1471 2894 2898 2905 2911 2952 2955 2964 2967 2987 2992 3008 3033 3054 3067 3115 3144 3160", "poses_and_their_eV_above_it_on_the_structures_mesh": [["Al to 1 Al and 1 Cu; N to 1 Al (×2); C to 1 Al", 0.0], ["Al to 2 Al and 1 Cu; N to 1 Al (×2)", 0.02], ["Al to 2 Al and 1 Cu; N to 1 Al (×2)", 0.05]], "structure_Å": "Al1 0.00 0.00 1.73; C2 -2.69 -0.88 2.49; H3 -3.78 -0.71 2.49; H4 -2.38 -1.07 3.53; H5 -2.49 -1.78 1.89; N6 -1.99 0.30 1.92; C7 -2.37 1.46 2.78; H8 -3.47 1.48 2.91; H9 -2.09 2.40 2.30; H10 -1.90 1.38 3.77; C11 2.42 1.49 2.42; H12 3.04 2.36 2.13; H13 2.82 0.60 1.91; H14 2.53 1.35 3.51; N15 1.00 1.72 2.06; C16 0.54 2.87 2.88; H17 -0.39 3.29 2.49; H18 0.40 2.57 3.94; H19 1.29 3.68 2.84; C20 1.15 -3.46 2.33; H21 1.15 -4.52 2.06; C22 2.32 -2.72 2.75; H23 3.36 -3.04 2.62; C24 1.90 -1.55 3.34; H25 2.54 -0.80 3.79; C26 0.44 -1.48 3.27; H27 -0.15 -0.98 4.05; C28 0.02 -2.74 2.71; H29 -1.01 -3.09 2.61; Cu(s) 0.95 -0.50 -0.39; Al(s) 0.98 2.07 0.05; Al(s) -2.77 0.65 0.04; Al(s) 1.37 -2.85 -0.01"}, "notes_on_the_results": {"doubts": ["It moves an atom of the slab by 0.96 Å, so it doesn't simply lie on the face as that was cut."]}, "run_times": ["a search for a fragment's poses with the learned potential PET-MAD (125 atoms): 1,402 s on 16 vCPUs (AMD EPYC).", "relaxations with a learned potential, and not DFT (125 atoms): 36 s on one shared H100.", "rev-vdW-DF2 relaxation of a slab, 5 runs (96 to 125 atoms): 142 to 565 s each on 16 vCPUs (AMD EPYC, Intel Xeon).", "rev-vdW-DF2 single point on a slab, with a search for lower electronic states, 4 runs (96 to 125 atoms): 40 to 247 s each on 16 vCPUs (Intel Xeon).", "r²SCAN+rVV10 single point on a slab, with a search for lower electronic states, 2 runs (96 to 125 atoms): 101 to 136 s each on 16 vCPUs (AMD EPYC, Intel Xeon).", "optB88-vdW single point on a slab, with a search for lower electronic states, 2 runs (96 to 125 atoms): 31 to 63 s each on 16 vCPUs (AMD EPYC, Intel Xeon).", "RPBE single point on a slab, with a search for lower electronic states, 2 runs (96 to 125 atoms): 27 to 104 s each on 16 vCPUs (AMD EPYC, Intel Xeon).", "rev-vdW-DF2 force constants of an adsorbate by finite differences in the DFT code, 5 runs (125 atoms): 953 to 2,308 s each on 16 vCPUs (AMD EPYC, Intel Xeon)."]}